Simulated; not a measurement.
{"formula": "C11H13ClN2O5S", "space_group": "P-1", "property": "relaxed structure and formation energy", "method": {"name": "r²SCAN+rVV10", "program": "dft", "known_error": "On molecular and organic crystals with hydrogen in our tests, none with a Hubbard U, it put 14 formation energies 0.1 eV per atom below their measured enthalpies, and made volumes 5% too small, on average. Its competing phases and elements may have used any of our builds. Put on one zero, their energies agreed within 0.13 meV per atom in nine of ten, but about one magnetic run in fifty ended in another state."}, "notes": ["The hull is built from a list of measured and predicted phases of these elements, in the same method. Most of those were relaxed by a learned potential and then loosely by DFT, which in a few left the potential's cell as it was.", "The formation energy leaves out zero-point energy, which matters with so much hydrogen.", "The cohesive energy is relative to free atoms, and not to free molecules.", "An organic compound can lie far above the hull and still keep, since its bonds change only over high barriers.", "The groups are judged by their atoms' distances, and leave out bonds to metals.", "A label such as C1 counts that element's sites, in the structure's order.", "The formation energy is relative to graphite, H₂ molecules, O₂ molecules, N₂ molecules, orthorhombic S₈ and Cl₂ molecules.", "Our list of phases has no other structure of this formula, so none was compared.", "In a crystal of molecules, the gap in r²SCAN+rVV10 was typically 35 to 45% narrower than by G₀W₀ in our tests."], "values": {"formation_energy_eV_per_atom": -0.241, "energy_above_hull_meV_per_atom": 374, "cohesive_energy_eV_per_atom": 4.59, "band_gap_eV": 2.18, "gap_is_direct": true, "least_direct_gap_eV": 2.18, "density_g_per_cm3": 1.67, "volume_Å3_per_atom": 9.67, "magnetic_order": "none", "covalent_groups_of_non_metals_per_formula_unit": {"C11H13ClN2O5S": 1}, "dimensions_of_bonding": 0, "is_polar": false, "nearest_neighbours_Å": {"C–H": 1.08, "O–N": 1.22, "C–C": 1.38, "C–O": 1.41, "O–S": 1.44, "C–N": 1.46, "C–Cl": 1.8}, "neighbours": {"C1 and C5": "2 H at 1.09 to 1.10 Å (109 to 110° apart), 1 N at 1.47 Å and 1 C at 1.52 Å (N–C–C 109°)", "C2": "1 H at 1.10 Å, 1 O at 1.41 Å and 2 C at 1.50 and 1.52 Å", "C3": "2 H at 1.09 Å (109° apart), 1 O at 1.42 Å and 1 C at 1.52 Å (O–C–C 111°)", "C4": "2 H at 1.09 Å (111° apart), 1 C at 1.50 Å and 1 Cl at 1.80 Å (C–C–Cl 111°)", "C6, C7, C9 and C11": "1 H at 1.08 Å and 2 C at 1.38 to 1.40 Å (C–C–C 118 to 120°)", "C8": "2 C at 1.39 Å and 1 N at 1.46 Å", "C10": "2 C at 1.40 Å (121° apart) and 1 S at 1.78 Å", "H1, H2, H3, H4, H5, H6, H7, H8, H9, H10, H11, H12 and H13": "1 C at 1.08 to 1.10 Å", "O1 and O4": "1 N at 1.22 to 1.23 Å", "O2": "2 C at 1.41 and 1.42 Å (111° apart)", "O3 and O5": "1 S at 1.44 Å", "N1": "2 C at 1.47 Å (113° apart) and 1 S at 1.64 Å", "N2": "2 O at 1.22 and 1.23 Å (124° apart) and 1 C at 1.46 Å", "S": "2 O at 1.44 Å (120° apart), 1 N at 1.64 Å and 1 C at 1.78 Å", "Cl": "1 C at 1.80 Å"}, "lowest_mixture_of_other_formulas": [{"formula": "NH4HCO3", "space_group": "Pccn", "share_of_atoms": 0.303, "formation_energy_eV_per_atom": -0.965, "structure_is_from": "the Materials Project"}, {"formula": "C", "share_of_atoms": 0.303}, {"formula": "H2O", "space_group": "R-3", "share_of_atoms": 0.182, "formation_energy_eV_per_atom": -1.067, "structure_is_from": "the Materials Project"}, {"formula": "NH4Cl", "space_group": "P-43m", "share_of_atoms": 0.182, "formation_energy_eV_per_atom": -0.706, "structure_is_from": "the Materials Project"}, {"formula": "S", "share_of_atoms": 0.03}], "energy_above_that_mixture_meV_per_atom": 374}, "structure": {"cell": {"a": 7.433, "b": 9.522, "c": 10.317, "alpha": 103.36, "beta": 106.37, "gamma": 105.25}, "sites": [["C", "2i", 0.0502, 0.2839, 0.4658], ["C", "2i", 0.1024, 0.677, 0.3104], ["C", "2i", 0.1695, 0.3928, 0.6176], ["C", "2i", 0.2157, 0.6085, 0.2296], ["C", "2i", 0.2362, 0.7892, 0.4592], ["C", "2i", 0.2744, 0.1067, 0.1365], ["C", "2i", 0.3299, 0.8172, 0.8549], ["C", "2i", 0.35, 0.2102, 0.0733], ["C", "2i", 0.4007, 0.0421, 0.207], ["C", "2i", 0.4029, 0.9201, 0.7893], ["C", "2i", 0.4549, 0.75, 0.9238], ["H", "2i", 0.0114, 0.6524, 0.6002], ["H", "2i", 0.0286, 0.7387, 0.2478], ["H", "2i", 0.1121, 0.5265, 0.1255], ["H", "2i", 0.1471, 0.236, 0.4225], ["H", "2i", 0.122, 0.0792, 0.1328], ["H", "2i", 0.1777, 0.7891, 0.8525], ["H", "2i", 0.2501, 0.3371, 0.6827], ["H", "2i", 0.2769, 0.494, 0.6151], ["H", "2i", 0.3321, 0.6965, 0.2185], ["H", "2i", 0.3191, 0.7301, 0.519], ["H", "2i", 0.343, 0.8878, 0.4522], ["H", "2i", 0.3468, 0.9624, 0.2587], ["H", "2i", 0.4018, 0.6663, 0.9722], ["O", "2i", 0.0452, 0.244, 0.9985], ["O", "2i", 0.0442, 0.4469, 0.6819], ["O", "2i", 0.0973, 0.0154, 0.748], ["O", "2i", 0.2897, 0.3813, 0.9557], ["O", "2i", 0.3589, 0.1099, 0.6495], ["N", "2i", 0.1107, 0.8437, 0.5317], ["N", "2i", 0.2191, 0.2834, 1.0039], ["S", "2i", 0.2372, 0.9884, 0.682], ["Cl", "2i", 0.3401, 0.5015, 0.3223]], "relaxed_in": "r²SCAN+rVV10", "before_relaxation": {"source": "a measured one from the Crystallography Open Database", "space_group": "P-1", "cell": {"a": 7.388, "b": 9.713, "c": 10.467, "alpha": 103.38, "beta": 104.43, "gamma": 104.58}, "sites": [["C", "2i", 0.0384, 0.2785, 0.45], ["C", "2i", 0.1058, 0.6855, 0.3205], ["C", "2i", 0.1613, 0.3763, 0.5966], ["C", "2i", 0.2112, 0.6164, 0.2313], ["C", "2i", 0.2423, 0.7875, 0.4639], ["C", "2i", 0.2695, 0.1141, 0.1338], ["C", "2i", 0.3348, 0.8135, 0.858], ["C", "2i", 0.346, 0.2118, 0.0686], ["C", "2i", 0.3945, 0.0523, 0.206], ["C", "2i", 0.4092, 0.9111, 0.7905], ["C", "2i", 0.4581, 0.7492, 0.9283], ["H", "2i", 0.019, 0.6618, 0.6029], ["H", "2i", 0.0388, 0.7457, 0.2722], ["H", "2i", 0.1147, 0.5546, 0.1386], ["H", "2i", 0.1221, 0.2366, 0.4026], ["H", "2i", 0.1347, 0.0897, 0.1292], ["H", "2i", 0.2011, 0.7912, 0.8558], ["H", "2i", 0.2252, 0.3172, 0.6467], ["H", "2i", 0.2669, 0.4608, 0.5941], ["H", "2i", 0.3111, 0.6968, 0.2185], ["H", "2i", 0.3139, 0.7313, 0.5128], ["H", "2i", 0.3411, 0.8723, 0.4556], ["H", "2i", 0.3465, 0.9856, 0.2528], ["H", "2i", 0.4099, 0.6804, 0.9732], ["O", "2i", 0.0416, 0.2453, 0.9931], ["O", "2i", 0.042, 0.4334, 0.6689], ["O", "2i", 0.1099, 0.0121, 0.7564], ["O", "2i", 0.2864, 0.3742, 0.9452], ["O", "2i", 0.3699, 0.0979, 0.6533], ["N", "2i", 0.1218, 0.8445, 0.5432], ["N", "2i", 0.2158, 0.2822, 0.9967], ["S", "2i", 0.2475, 0.9813, 0.6876], ["Cl", "2i", 0.3313, 0.5015, 0.3083]]}}, "measured": ["Measured at 100 K: a = 7.388 Å, b = 9.713 Å, c = 10.467 Å, α = 103.38°, β = 104.43° and γ = 104.58° (Zhou and Yeung, The Journal of organic chemistry, 2014; COD 4029362). The relaxed volume is 4.5% smaller. In the measured cell, the relaxed fractional coordinates put every atom but H within 0.23 Å of its measured place, and every H within 0.36 Å. A measured place of H is often rough, above all where it was found with X-rays, which hardly see H and put it too near the atom that it is bonded to."], "notes_on_the_results": {"notes": ["DFT reaches this structure both by itself and after a learned potential has taken the relaxation's first steps. No distortion of lower symmetry was looked for, except any that an order of spins or orbitals brings, so the crystal may be unstable against one.", "The strongest bonds, judged by their lengths, form separate C₁₁H₁₃O₅N₂SCl groups, and the shortest contact between those is H–H at 2.27 Å. Between atoms other than H it is O–N at 2.94 Å.", "No moments survive from a start with parallel spins.", "The band gap is direct, at the zone-boundary point k = (0.5, 0, −0.5). Here k is in the reciprocal axes of the conventional cell."]}, "run_times": {"relaxation_and_ground_state": ["The learned potential PET-MAD, first guess at the structure, which DFT may not use (66 atoms): 61 s on 4 vCPUs (AMD EPYC).", "r²SCAN+rVV10 single point, 2 runs (66 atoms, 18 k-points, spin-polarised): 12 to 15 s each on 16 vCPUs (AMD EPYC).", "r²SCAN+rVV10 relaxation, 4 runs (66 atoms): from 14 s (18 k-points, 2 steps) to 1.8 min (18 k-points, 15 steps) on 16 vCPUs (Intel Xeon), summing to 3.6 min.", "r²SCAN+rVV10 single point with band energies, 2 runs (66 atoms, 18 k-points): 18 s (bands at 24 k-points) and 72 s (bands at 84 k-points) on 16 vCPUs (Intel Xeon).", "Together these used 93 vCPU-minutes."]}}